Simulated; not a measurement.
{"formula": "Cu2AuSi", "space_group": "Pnma", "property": "optical response and colour of a metal", "method": {"name": "r²SCAN", "program": "dft", "known_error": "In our tests on 21 metals, its reflectance near 633 nm missed the measured one by 4 percentage points in the median, but by 19 to 28 in copper, TiN and AuAl₂, and in an earlier test by 38 in VN."}, "notes": ["The spectrum is that of independent particles, without local fields or spin–orbit coupling. The free electrons' damping isn't calculated, but taken as 0.1 eV. The transitions between bands are smeared by 0.1 eV, and their lifetimes, which would smooth peaks and dips, are left out.", "A reflectance is a flat surface's at normal incidence, and the colour is that of its mirror reflection in daylight. They and ε are means over polarisations. The film is free-standing and has that mean ε, and the sunlight is AM1.5G. The sphere is far smaller than the wavelength, and a value for a range is a mean over photon energy. The dip is the lowest clear local minimum from 390 to 750 nm, and its place is only rough.", "r²SCAN puts the filled d bands of Cu and Au too high, so any transitions from them begin too low, in a true metal by some tenths of an eV.", "The lowest plasmon is taken as the first energy at which ε₁ rises through zero with an ε₂ under 2, or under 5 if that zero is sharp. The strongest peak of energy loss can lie far higher. Over 8 eV ε₁ often grazes zero, so the plasmon can be many eV wide, and another zero could have counted. Its energy hasn't been tested against measurement."], "structure": {"cell": {"a": 7.013, "b": 7.152, "c": 4.486}, "sites": [["Cu", "8d", 0.1631, 0.0654, 0.089], ["Au", "4c", 0.0133, 0.25, 0.5841], ["Si", "4c", 0.3599, 0.25, 0.422]], "relaxed_in": "r²SCAN", "starting_structure": "a calculated one from the Alexandria database"}, "values": {"unscreened_plasma_energy_of_free_electrons_eV": 4.79, "least_unscreened_plasma_energy_over_polarisations_eV": 4.18, "polarisation_of_plasmon_and_onset": "along a", "lowest_plasmon_eV": 15.98, "interband_onset_eV": null, "reflectance_percent": {"450 nm": 54, "550 nm": 54, "633 nm": 54, "650 nm": 54}, "permittivity_at_633_nm": {"ε1": 2.3, "ε2": 21}, "dip_in_reflectance": {"wavelength_nm": 700, "reflectance_percent": 53}, "interband_ε2": {"0.5 eV": 67, "0.75 eV": 45, "1 eV": 29, "1.25 eV": 20, "1.5 eV": 18, "2 eV": 21, "3 eV": 18, "5 eV": 5.8}, "colour_CIELAB": {"L*": 78, "a*": 0, "b*": 0, "C*": 0}, "sunlight_absorbed_by_an_opaque_piece_percent": 40, "daylight_through_a_10_nm_film_percent": 22, "width_of_hyperbolic_range_eV": 0.0, "absorption_of_a_small_sphere_in_water_um2_per_um3": {"400 to 700 nm": 13, "700 to 1350 nm": 5.9}, "mean_interband_ε2_from_800_to_2500_nm": 33}, "ground_state": {"method": "r²SCAN", "program": "dft", "energy_above_hull_meV_per_atom": 57, "magnetic_order": "none"}, "notes_on_the_results": {"notes": ["The free electrons' plasma energy is 4.79 eV (5.4 along a, 4.2 along b and 4.7 along c). The plasmon is given for light polarised along a, where the crystal conducts best. With the transitions between bands, the lowest plasmon lies at 15.98 eV, where that polarisation's ε₁ rises through zero and ε₂, with the free electrons' part, is 1.2.", "For light polarised along a, the ε₂ of the transitions between bands is already over 1 at 0.3 eV, the lowest energy that is looked at, so no onset is given. A clear window, in which it stays under 1 just above the plasmon, is looked for only where the plasmon lies under 5 eV.", "At 633 nm, by axis, ε is −4.2 + 17i along a, 7.5 + 21i along b and 3.5 + 26i along c. Depending on the polarisation, it reflects 56% along a, 50% along b and 56% along c, a contrast of 6 points.", "The absorption of a small sphere of it in water has no strong, clear peak between 0.5 and 5 eV, but rises to 85 μm² per μm³ by 5 eV. The sphere's plasmon needs ε₁ near −3.5 and a small ε₂.", "From 1.24 eV to 2.89 eV, ε₁ is negative for one polarisation and positive for another, and that is the widest of several such stretches. But to count as hyperbolic it has to be larger in size than ε₂ in both, and no such range is 0.05 eV wide. Within that stretch it comes nearest at 1.70 eV, where ε is −7.3 + 17i along a, 6.7 + 16i along b and 4.7 + 25i along c."]}, "run_times": {"this_property": ["r²SCAN single point with independent-particle optics (16 atoms, 240 k-points, 60-point k-mesh for the optics, 194 bands, k·p interpolation between the k-points): 3.8 min on 4 vCPUs (Intel Xeon)."]}}